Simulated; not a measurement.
{"formula": "MgGa2SiN4", "space_group": "I-42m", "property": "point defect", "of": {"defect": "Al on Mg's site"}, "method": {"name": "r²SCAN supercell at one k-point, searched from several starting structures in PBEsol, corrected for its size, and set against HSE06's band edges", "program": "VASP 6.6.1, with our DFT code for the band edges and the permittivity, and pydefect 0.10.1 for the correction", "known_error": "Twenty donors' levels were 0.15 eV from measured ones on average, but the seven deeper than 0.1 eV were 0.4 off and the worst 1.4; formation energies were 0.5 eV off for Schottky and Frenkel pairs, nearly all in halides, and a like calculation of neutral oxygen vacancies was 0.8 eV off."}, "notes": ["Charges from +1 to −1 were calculated, in a supercell of 80 atoms whose images lie 9.6 Å apart. There, at one mean-value k-point, away from Γ, VASP relaxed ten defect structures with PBEsol, and then, with r²SCAN, the best at each charge that the defect held. A relaxation stops, often at its first step in the second functional, once it is predicted to gain under 4 meV more in the first or 8 meV in the second, and that gain is counted. One that runs out of steps may have up to 50 meV left. The size correction (after Kumagai and Oba) uses a static permittivity of 8.8 to 9.5 by axis.", "The remaining notes are on the crystal's structure and ground state.", "The gap in r²SCAN is typically 20 to 30% too narrow, by our tests."], "caution": "Some of these results are doubtful; see the notes after them.", "structure": {"cell": {"a": 4.538, "c": 8.505}, "sites": [["Mg", "2a", 0, 0, 0], ["Ga", "4d", 0, 0.5, 0.25], ["Si", "2b", 0, 0, 0.5], ["N", "8i", 0.2211, 0.2211, 0.3793]], "relaxed_in": "r²SCAN", "starting_structure": "a calculated one from the Alexandria database"}, "values": {"host_band_gap_eV": 4.19, "stable_charges": [1, 0], "transition_levels": [{"charges": "+1/0", "above_valence_band_eV": 4.15, "below_conduction_band_eV": 0.05, "kind": "shallow donor"}], "formation_energy_with_fermi_level_at_valence_band_top_eV": {"+1": -2.63, "0": 1.51}, "formation_energy_with_fermi_level_in_mid_gap_eV": -0.54, "growth_for_these_energies": {"favours_the_defect": "most", "chemical_potentials_from_elements_at_0_K_eV": {"Al": -1.96, "Mg": -1.61}, "in_equilibrium_with": ["the phases into which the crystal would decompose, in its place", "elemental Ga", "solid GaN from the Materials Project", "solid MgSiN₂ from the Materials Project", "solid AlN from the Materials Project", "solid Si₃N₄ from the Materials Project"]}}, "ground_state": {"method": "r²SCAN", "program": "our DFT code", "energy_above_hull_meV_per_atom": 29, "magnetic_order": "none"}, "notes_on_the_results": {"notes": ["Aligned by the mean electrostatic potential, HSE06's valence-band top lies 0.64 eV below r²SCAN's, and its conduction-band bottom 0.23 eV above r²SCAN's, whose gap is 3.32 eV with the supercell's settings. Unless it is said below, a deep level stays put while those edges move, so its depth changes by that edge's shift.", "The level (+1/0) is shallow: no deeper state of its electron was found by a search that began in PBEsol, and a hydrogen-like model with a calculated band mass of 0.28 free-electron masses binds it by roughly 0.047 eV.", "At a charge of +1, it has 4 N at 1.93 Å, where Mg had 4 N at 2.06 Å.", "These energies put the crystal 29 meV per atom above its competing phases of other formulas, which is within the functional's error, so it is taken as level with them, which narrows the chemical potentials' range or fixes them.", "At a charge of −1 the extra electrons spread widely from each of the search's usual starting structures that settled in PBEsol, whose conduction band lies too low. So three distorted starting structures were relaxed again at a k-point where that band lies 0.91 eV higher. The lowest structure that kept those electrons localised was relaxed in r²SCAN at the usual k-point, and kept them there too.", "With the Fermi level at the valence-band top, the formation energy is 6.91 eV at a charge of −1. By these runs that charge is never stable, and in a larger cell the defect may not keep it.", "N₂ is taken as no richer than at 1000 K and 1 bar, and all else is at 0 K. With the Fermi level less than 2.63 eV above the valence-band top its energy is below zero, so it would form until it had pushed the Fermi level back.", "Only the nearest neighbours are listed, so longer bonds may be left out. HSE06 often makes so wide a gap too narrow, by a few tenths of an eV or, in the widest, by over 2 eV, so levels may lie further from one edge or both than is given, and one just inside the true gap may be missed. The edges' error also passes into the formation energies of charged states, and of those with a shallow or localised carrier."]}, "run_times": {"this_property": ["Our DFT code, r²SCAN single point (8 atoms, 5×5×5 k-mesh): 7 s on 4 vCPUs (AMD EPYC).", "Our DFT code, HSE06 single point with band energies (8 atoms, 75 k-points, bands at 3 k-points): 24 s on 16 vCPUs (AMD EPYC).", "Our DFT code, r²SCAN single point with band energies (8 atoms, 245 k-points, bands at 4 k-points): 8 s on 4 vCPUs (AMD EPYC).", "Our DFT code, r²SCAN DFPT Γ-point phonons, permittivity and Born charges with their ground state (8 atoms, 5×5×5 k-mesh, further k-points of its own for the field's response): 4 s on one H100 GPU.", "pydefect, finite-size charge corrections, 10 runs: 2 s each on 4 vCPUs (Intel Xeon), summing to 20 s.", "Its runs, timed or not, include those on the perfect crystal, and any on an element, but not those behind its hull of competing phases."]}}